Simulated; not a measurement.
{"formula": "Zn2(O2)F4", "space_group": "C2/m", "property": "electric field gradients and quadrupole couplings", "method": {"name": "r²SCAN+rVV10", "program": "dft", "known_error": "In our tests on 74 crystals, none a known magnet or with a U, 83 quadrupole couplings lay typically 10% from the measured ones, but small ones can be far off, and in four salts with nearly degenerate d orbitals Fe's Mössbauer splittings were mostly 1.6 to 3 times too large."}, "notes": ["The gradients are for atoms at rest. Vzz is the tensor's principal value of largest size. A coupling is the size of eQVzz/h, for the isotope's tabulated quadrupole moment Q (Stone, IAEA, INDC(NDS)-0833, 2021). A site's number counts its element's sites in the structure's order.", "The gradients are those of the magnetic state, whose order, uneven filling of the orbitals or slight distortion can give a site a gradient or an asymmetry that the structure's symmetry forbids. Where it makes a site's atoms differ, the largest is given. An NQR line leaves out the hyperfine field of that order, which would split it.", "The remaining notes are on the crystal's structure and ground state.", "Where the moments lie on non-metals, the gap in r²SCAN+rVV10 can be far narrower than a hybrid functional's.", "r²SCAN+rVV10 can choose the wrong magnetic order, or give one to a crystal that really has none."], "caution": "The crystal's structure or ground state is in some doubt; see the notes after the results.", "structure": {"cell": {"a": 5.392, "b": 3.104, "c": 12.287, "beta": 98.81}, "sites": [["Zn", "4i", 0.0614, 0, 0.1739], ["O", "4i", 0.4995, 0, 0.5489], ["F", "4i", 0.2442, 0, 0.7465], ["F", "4i", 0.3669, 0, 0.0943]], "relaxed_in": "r²SCAN+rVV10", "starting_structure": "a calculated one from the Alexandria database"}, "values": {"sites": {"Zn": {"Vzz_1e21_V_per_m2": 3.91, "asymmetry": 0.03, "Vzz_axis": "at 64° to its shortest bond (to F)", "isotope": "67Zn", "quadrupole_coupling_size_MHz": 11.5, "highest_NQR_line_MHz": 3.46}, "O": {"Vzz_1e21_V_per_m2": 14.3, "asymmetry": 0.02, "isotope": "17O", "quadrupole_coupling_size_MHz": 8.83, "highest_NQR_line_MHz": 2.65}, "F1": {"Vzz_1e21_V_per_m2": -4.59, "asymmetry": 0.01}, "F2": {"Vzz_1e21_V_per_m2": -4.47, "asymmetry": 0.01}}}, "ground_state": {"method": "r²SCAN+rVV10", "program": "dft", "energy_above_hull_meV_per_atom": 76, "magnetic_order": "antiferromagnetic"}, "notes_on_the_results": {"notes": ["The remaining notes are on the crystal's structure and ground state.", "In its magnetic order, a distortion strains the crystal by up to 0.7% and shifts atoms by up to 0.05 Å, which is averaged out in the structure that is given."]}, "run_times": {"this_property": ["r²SCAN+rVV10 single point with electric field gradients (16 atoms, 240 k-points, spin-polarised): 55 s on 16 vCPUs (Intel Xeon)."]}}